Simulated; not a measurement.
{"formula": "Y3GaO", "space_group": "Cmcm", "property": "surface energy and work function", "of": {"face": "(0 0 1)", "termination": "half a plane of O, with Y at 0.47 Å beneath it as cut"}, "method": {"name": "r²SCAN on a slab", "program": "dft", "known_error": "In our r²SCAN tests on four faces of Fe and Ni, work functions were 0.25 to 1.0 eV too low, and Fe's mean surface energy matched measurement; other magnets' are untested."}, "notes": ["The slab was started in the crystal's magnetic order, and no other was tried at the face.", "The surface stress is rough: in our test on one face of a metal, it went from 0.8 to 1.9 N/m with the mesh and the thickness.", "The cut leaves half of one plane on each side, and a face that ends in a whole plane can have very different values.", "The cut breaks 31.2 Y–Y (3.28 to 3.61 Å), 13.4 Y–O (2.44 to 2.46 Å) and 8.9 Y–Ga (3.17 Å) bonds per nm², for the two new faces together.", "The slab is bare and stoichiometric. A learned potential (PET-OMat) chose its cut and starting positions, from which r²SCAN relaxed it. A reconstruction may have been missed, and no other thickness was tried."], "caution": "The crystal's structure or ground state is in some doubt; see the notes after the results.", "structure": {"cell": {"a": 3.669, "b": 12.217, "c": 9.404}, "sites": [["Y", "4c", 0, 0.0533, 0.25], ["Y", "8f", 0, 0.3714, 0.0498], ["Ga", "4c", 0, 0.7472, 0.25], ["O", "4a", 0, 0, 0]], "relaxed_in": "r²SCAN", "starting_structure": "a calculated one from the Alexandria database", "slab": {"atoms": 80, "thickness_A": 18.8, "surface_cell": {"a": 7.34, "b": 12.22, "gamma": 90.0}}}, "values": {"surface_energy_J_per_m2": 1.14, "work_function_eV": 2.65, "tensile_surface_stress_averaged_over_directions_N_per_m": -0.8, "outer_atoms_move_out_from_slab_middle_A": {"O": -0.28}}, "ground_state": {"method": "r²SCAN", "program": "dft", "energy_above_hull_meV_per_atom": 36, "magnetic_order": "antiferromagnetic"}, "notes_on_the_results": {"notes": ["Another cut of this face gives 1.29 J/m², as the mean of its two sides.", "The remaining notes are on the crystal's structure and ground state.", "Only some starts reach its moments, and DFT often gives such a metal moments that the real one lacks, so this one's may not be real."]}, "run_times": {"this_property": ["The learned potential PET-OMat, first guess at the structure, which DFT may not use (20 atoms): 9 s on 4 vCPUs (AMD EPYC).", "The learned potential PET-OMat, screening and relaxations of candidate slabs, 4 runs: from 44 s (at most 96 atoms, 1 face) to 2.3 min (at most 96 atoms, 12 faces) on 16 vCPUs (Intel Xeon), summing to 4.9 min.", "r²SCAN relaxation in a fixed cell, 4 runs (spin-polarised, cell with vacuum): from 2.0 min (40 atoms, 20 k-points, 5 steps) to 11 min (80 atoms, 15 k-points, 6 steps) on 16 vCPUs, summing to 21 min.", "r²SCAN single point, 8 runs (spin-polarised): from 63 s (20 atoms, 525 k-points) to 15 min (80 atoms, 40 k-points, cell with vacuum) on 16 vCPUs, summing to 32 min.", "Together these used 15 vCPU-hours.", "These runs were for 4 cuts of its faces together."]}}